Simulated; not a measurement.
{"formula": "Ga0.933Mo0.067As", "space_group": "F-43m", "property": "random alloy", "of": {"alloy": "Ga1-xMoxAs", "x": 0.067}, "method": {"name": "r²SCAN on a special quasirandom cell of 60 atoms, at 0 K and without the entropy of mixing; the gap is HSE06's without spin–orbit coupling, from that cell's highest filled level to its lowest empty one", "program": "The DFT code, and icet 4.0 for the arrangement", "known_error": "In our one test on a magnet of a 4d or 5d metal HSE06's gap was about 2 eV wider than the measured one, and in 44 magnetic insulators of 3d metals it missed by 0.7 eV on average."}, "notes": ["The gap is that of one small arrangement, whose outermost levels may lie on a few atoms, so it can differ in a larger cell.", "In our tests two codes' mixing energies differed by up to 1.3 meV per atom, which here would be 0.04 eV in the interaction parameter.", "The cell's spins were started in the ferromagnetic order that was found for MoAs. No other start was tried, so a lower state may exist, and a real alloy's spins may be disordered. The mixing energy is taken from each end member's own lowest state, which for GaAs has no moments.", "Without a U, r²SCAN's gap in a compound with moments on an open d shell can be several times too narrow, or missing.", "HSE06 can hold up the moments of an open d shell, and open a false gap in a compound that is really a metal, or make a real gap far too wide.", "r²SCAN can choose the wrong magnetic order for an end member, or give one to a crystal that really has none.", "The cell holds only 2 Mo atoms, so it is a rough stand-in for a random alloy.", "The distances are means over each shared site's 4 nearest atoms."], "caution": "Some of these results are doubtful; see the notes after them.", "structure": {"cell": {"a": 5.677}, "sites": [[{"Ga": 0.933, "Mo": 0.067}, "4a", 0, 0, 0], ["As", "4c", 0.25, 0.25, 0.25]], "relaxed_in": "r²SCAN", "starting_structure": "one between the relaxed GaAs and MoAs, both begun in the structure of GaAs, which is a measured one from the Crystallography Open Database"}, "values": {"band_gap_eV": 0.39, "mixing_energy_meV_per_atom": 27.1, "interaction_parameter_eV_per_shared_site": 0.873, "formation_energy_eV_per_atom": -0.365, "net_spin_moment_μB_per_atom": 0.07, "mean_sizes_of_spin_moments_in_atomic_spheres_μB": {"Mo": 1.22}, "density_g_per_cm3": 5.32, "volume_Å3_per_atom": 22.86, "volume_above_vegards_law_percent": 0.3, "mean_nearest_neighbour_distances_Å": {"Ga–As": 2.46, "Mo–As": 2.47}}, "ground_state": {"method": "r²SCAN", "program": "dft", "energy_above_hull_meV_per_atom": 79}, "notes_on_the_results": {"notes": ["Those differ slightly, which adds to the error of any difference between the runs, and can by itself fail a check.", "By a learned potential, MoAs would distort in this structure and gain 573 meV per atom. Its energy and volume leave that out, while the alloy's cell was free to distort, so the mixing energy may be too low, and the departure from Vegard's law may be the distortion's.", "Among measured and predicted phases the hull is of GaAs (F-43m), Mo5As4 (I4/m) and Mo2As3 (C2/m), and lies 52 meV per atom below the end members in this structure, from which the mixing energy is taken.", "The structure is the supercell's average, in GaAs's symmetry, and the atoms lie up to 0.11 Å from its sites. A learned potential took the relaxation's first steps, and DFT finished it.", "The formation energy is relative to α-Ga, bcc Mo and black As (not its usual form)."]}, "run_times": {"this_property": ["r²SCAN single point, 2 runs (2 atoms): 4 s (9×9×9 k-mesh) and 11 s (6×6×6 k-mesh, spin-polarised) on 4 vCPUs (Intel Xeon).", "r²SCAN relaxation (2 atoms, 7×7×7 k-mesh, 4 steps): 10 s on 4 vCPUs (Intel Xeon).", "r²SCAN single point with band energies, 2 runs (2 atoms, 8×8×8 k-mesh): 6 s (bands at 2 k-points) and 14 s (bands at 96 k-points) on 4 vCPUs (Intel Xeon).", "The learned potential PET-MAD, first guess at the structure, which DFT may not use (2 atoms): 9 s on 4 vCPUs (AMD EPYC).", "r²SCAN single point, 13 runs: from 5 s (2 atoms, 5×5×5 k-mesh, spin-polarised) to 20 s (8 atoms, 432 k-points, spin-polarised, light settings) on 4 vCPUs, summing to 2.1 min.", "r²SCAN single point (60 atoms, 96 k-points, spin-polarised): 9.8 min on 16 vCPUs (AMD EPYC).", "r²SCAN relaxation, 7 runs: from 7 s (2 atoms, 9×9×9 k-mesh, spin-polarised, 2 steps) to 19 s (2 atoms, 17×17×17 k-mesh, spin-polarised, 4 steps) on 4 vCPUs, summing to 84 s.", "r²SCAN relaxation, 6 runs: from 12 s (8 atoms, 392 k-points, 5 steps) to 6.6 min (60 atoms, 36 k-points, spin-polarised, 4 steps) on 16 vCPUs (AMD EPYC), summing to 8.2 min.", "r²SCAN relaxation, 8 runs: from 13 s (2 atoms, 2,000 k-points, 5 steps) to 7.3 min (8 atoms, 256 k-points, spin-polarised, 20 steps) on 16 vCPUs (AMD EPYC), summing to 23 min.", "r²SCAN single point, 2 runs (spin-polarised): 41 s (4 atoms, 2,704 k-points) and 45 s (8 atoms, 432 k-points) on 16 vCPUs (AMD EPYC).", "r²SCAN single point with band energies (2 atoms, 17×17×17 k-mesh, bands at 145 k-points, spin-polarised): 15 s on 4 vCPUs (Intel Xeon).", "r²SCAN single point with band energies, 2 runs (60 atoms, 96 k-points, spin-polarised): 13 min (bands at 44 k-points) and 18 min (bands at 77 k-points) on 16 vCPUs (AMD EPYC).", "The learned potential PET-OMat, relaxations of the shaken end members, with the choice of their supercell (60 atoms): 2.5 min on 4 vCPUs (AMD EPYC).", "icet and the learned potential PET-OMat, search for a special quasirandom structure, and its relaxation to start DFT from (60 atoms): 31 s on 4 vCPUs (AMD EPYC).", "HSE06 single point with band energies, 2 runs (60 atoms, 8 k-points, bands at 3 k-points, spin-polarised): 11 to 14 min each on 32 vCPUs (AMD EPYC).", "HSE06 single point (60 atoms, 8 k-points, spin-polarised): 6.2 min on 32 vCPUs (AMD EPYC).", "Together these used 37 vCPU-hours.", "Its runs, timed or not, include those on its pure end members."]}}